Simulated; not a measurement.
{"formula": "Rb3SmP2S8", "space_group": "P2_1", "property": "Bader charges", "method": {"name": "r²SCAN+rVV10, with Bader's analysis of the density", "program": "our DFT code", "known_error": "In our tests on ten compounds of lanthanides with 4f in the core, our DFT code's charge on the lanthanide was 0.03 to 0.08 e higher than VASP's, and no other element's differed by more."}, "notes": ["Sites are numbered by element in the order of the structure's list, and are given only where an element's atoms differ by 0.05 e or more.", "A Bader charge is not an oxidation state: in a salt it's usually smaller, and in an alloy it also counts how the atoms share the space.", "Our own script averages the atoms' charges, and gives any maximum of the density on a bond between two like atoms of a non-metal or metalloid to those atoms.", "The remaining notes are on the crystal's structure and ground state.", "Sm is calculated as trivalent, with its 4f electrons held in the core, so their moment and levels are left out. Its PAW file is pslibrary's, regenerated with an added f projector that was set by agreement with VASP.", "Sm's empty 4f level may really lie below the conduction band, and narrow the gap.", "The gap in r²SCAN+rVV10 is usually too narrow, unless a real 4f level lies inside it."], "values": {"mean_charges_e": {"Rb": 0.84, "Sm": 1.97, "P": 1.63, "S": -0.97}, "charges_of_unlike_sites_e": {"S1": -1.03, "S2": -0.96, "S3": -0.96, "S4": -0.95, "S5": -0.98, "S6": -0.96, "S7": -0.97, "S8": -0.95}, "mean_basin_volumes_Å3": {"Rb": 27.7, "Sm": 17.6, "P": 9.8, "S": 31.2}}, "structure": {"cell": {"a": 9.624, "b": 6.758, "c": 11.373, "beta": 89.37}, "sites": [["Rb", "2a", 0.0995, -0.001, 0.347], ["Rb", "2a", 0.1348, 0.4961, 0.0878], ["Rb", "2a", 0.3421, 0.5, 0.5657], ["Sm", "2a", 0.3888, 0.9792, 0.8493], ["P", "2a", 0.1302, 0.0018, 0.6857], ["P", "2a", 0.4067, 0.0192, 0.1607], ["S", "2a", 0.0564, 0.5072, 0.3917], ["S", "2a", 0.1497, 0.7523, 0.7891], ["S", "2a", 0.1585, 0.242, 0.7938], ["S", "2a", 0.2302, 0.9987, 0.0633], ["S", "2a", 0.3039, 0.9975, 0.5805], ["S", "2a", 0.3981, 0.2592, 0.2695], ["S", "2a", 0.433, 0.5748, 0.9557], ["S", "2a", 0.4307, 0.7703, 0.2591]], "relaxed_in": "r²SCAN+rVV10", "starting_structure": "a calculated one from the Materials Project"}, "ground_state": {"method": "r²SCAN+rVV10", "program": "our DFT code", "energy_above_hull_meV_per_atom": 0, "magnetic_order_without_4f_moments": "none"}, "run_times": {"this_property": ["Our DFT code, r²SCAN+rVV10 single point with Bader charges (28 atoms, 60 k-points): 40 s on 16 vCPUs (AMD EPYC)."]}}